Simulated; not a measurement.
{"material": "RhTe on 4H-SiC(000-1)", "family": "contacts to silicon carbide", "design": {"semiconductor": "4H-SiC", "face": "(000-1)", "contact": "RhTe"}, "name": "RhTe on 4H-SiC(000-1)", "semiconductor": "4H-SiC", "semiconductor_face": "(000-1)", "contact": "RhTe", "contact_structure": "relaxed from COD 4124647", "contact_space_group": "P6_3/mmc", "spin": "none, so any magnetic order is left out", "terminating_element": null, "segregated_element": null, "method": "Periodic cells of alternating semiconductor and contact, each with two interfaces and its own orientation of the contact, which takes the strain. The learned potential PET-MAD chose each cell's endings and arrangement. Our DFT code then relaxed all but the semiconductor's middle in r²SCAN (PAW, 480 eV). A barrier joins r²SCAN's Fermi level to the bulk's HSE06 band edges through the electrostatic potential in that middle, with spin–orbit coupling in the valence edge. It is the named face's, and the interface energy is the mean of that face's and the opposite one's. The interface energy is against the bulk semiconductor and the strained contact, whose strain energy is the learned potential's, at the chemical potentials given, which are in the middle of any range that is left free, and against the pure element for any added atoms. That with no reservoir has each cell at the potentials that favour it least, of those that the two crystals allow. A relaxation has settled once its forces are under 0.12 eV/Å and the next step promises under 0.03 eV, or once they are under 0.35 eV/Å and two steps have gained under 0.03 eV.", "check_against_measurements": {"summary": "This method failed its comparison with measurements on such contacts. Against 8 published barriers of cleanly laid or reacted contacts on bare 6H-SiC, it was 0.39 eV off (root mean square), and 0.18 eV too high on average. Seven more, on oxygen-covered 3C-SiC, were 0.71 eV too low. Over all 15, the difference between two contacts was 0.51 eV off, which is worse than the 0.41 eV of predicting none, and had the right sign in only 12 of 23 pairs that differ by 0.2 eV or more. Most compounds, and interface energies, are unchecked. The calculated gaps are 0.11 to 0.14 eV under the measured ones in Hara's thesis (Kyoto University). So these values are this method's, and aren't known to be a real contact's.", "properties": {}}, "notes": ["with one cell, the barrier is that of the arrangement found, and another search could give a different one", "on this polar face the barrier is rough, as the potential's slope in the semiconductor's middle is followed in a straight line to the face", "every interface is clean and at 0 K; the search lets the outer 3 to 4 Å of each crystal mix, which for a reactive metal can take up most or all of the contact, as that may be only 11 Å thick", "the search is short and can miss the lowest arrangement, and the barriers have no image lowering or band bending", "the k-mesh is shifted to leave out the zone's centre, so states at a band's very edge aren't sampled; a negative barrier means that the Fermi level lies in the band, and its size is rough", "VASP supplied the band edges' small steps from the k-mesh to the true extrema, and the spin–orbit shift", "the search could add or remove outer atoms, so the element that meets the contact needn't be the one that usually ends this face"], "electron_barrier_eV": 1.71, "hole_barrier_eV": 1.43, "hse06_band_gap_eV": 3.14, "interface_energy_J_per_m2": 0.99, "interface_energy_with_no_reservoir_J_per_m2": 1.63, "values_are": "means over the cells", "cells_without_a_result": 0, "barrier_standard_error_eV": 0.27, "barrier_standard_error_is": "from the 0.27 eV by which such a contact's cells usually scatter", "chemical_potentials_against_the_elements_eV": {"Si": -0.36, "C": -0.36, "Rh": -0.34, "Te": -0.34}, "cells": [{"contact_face": "(0001)", "contact_strains_percent": [1.1, 1.1], "area_angstrom2": 57.4, "formula": "C54Rh20Si63Te16", "electron_barrier_eV": 1.71, "hole_barrier_eV": 1.43, "interface_energy_J_per_m2": 0.99, "rough_electron_barrier_at_the_opposite_face_eV": 2.08, "k_mesh": [4, 4, 1], "largest_force_eV_per_angstrom": 0.099, "relaxation_settled": true, "thickest_mixed_layer_angstrom": 0.0, "contact_atoms": 36, "contact_atoms_over_3.6_angstrom_from_the_semiconductors": 21, "structure_from_the_learned_potential": {"lattice_angstrom": [[6.152, 5.327, 0.0], [-7.689, 2.664, 0.0], [2.637, -0.156, 35.003]], "species": ["Rh", "Rh", "Rh", "Rh", "Te", "Te", "Te", "Te", "Rh", "Rh", "Rh", "Rh", "Si", "Si", "Si", "Si", "Si", "Si", "Si", "C", "C", "C", "C", "C", "Si", "Si", "Si", "Si", "Si", "Si", "Si", "C", "C", "C", "C", "C", "C", "C", "Si", "Si", "Si", "Si", "Si", "Si", "Si", "C", "C", "C", "C", "C", "C", "C", "Si", "Si", "Si", "Si", "Si", "Si", "Si", "C", "C", "C", "C", "C", "C", "C", "Si", "Si", "Si", "Si", "Si", "Si", "Si", "C", "C", "C", "C", "C", "C", "C", "Si", "Si", "Si", "Si", "Si", "Si", "Si", "C", "C", "C", "C", "C", "C", "C", "Si", "Si", "Si", "Si", "Si", "Si", "Si", "C", "C", "C", "C", "C", "C", "C", "Si", "Si", "Si", "Si", "Si", "Si", "Si", "C", "C", "C", "C", "C", "C", "C", "Si", "Si", "Si", "Si", "Si", "Si", "Si", "Rh", "Rh", "Rh", "Rh", "Te", "Te", "Te", "Te", "Rh", "Rh", "Rh", "Rh", "Te", "Te", "Te", "Te", "Rh", "Rh", "Rh", "Rh", "Te", "Te", "Te", "Te"], "cartesian_positions_angstrom": [[-1.791, 2.264, -15.371], [-2.704, 6.336, -15.201], [-5.904, 3.676, -15.039], [1.093, 5.001, -15.002], [3.447, 5.569, -13.98], [-0.453, 6.769, -13.717], [0.264, 2.799, -13.646], [-3.698, 4.37, -13.547], [-2.179, 2.479, -12.687], [-2.874, 6.643, -12.402], [-6.068, 3.581, -11.972], [1.652, 6.038, -11.925], [-4.053, 2.77, -11.14], [3.387, 5.045, -10.721], [-1.619, 7.833, -10.688], [-1.456, 2.644, -10.435], [-2.931, 5.396, -10.354], [1.617, 2.309, -10.079], [0.378, 5.406, -10.065], [-3.003, 3.57, -9.808], [-1.465, 0.838, -9.804], [0.114, 3.493, -9.769], [-1.347, 6.217, -9.72], [3.128, 3.46, -9.704], [-1.533, 0.866, -7.921], [-3.092, 3.546, -7.911], [1.453, 6.153, -7.925], [-0.001, 3.534, -7.866], [-6.143, 3.668, -7.904], [-1.508, 6.246, -7.858], [3.098, 3.558, -7.84], [-3.107, 1.746, -7.338], [0.006, 7.169, -7.26], [-1.54, 4.444, -7.268], [4.628, 4.447, -7.245], [-0.034, 1.778, -7.226], [1.535, 4.407, -7.208], [-4.584, 4.453, -7.212], [-0.008, 1.775, -5.348], [1.537, 4.436, -5.337], [-4.604, 4.44, -5.339], [4.62, 4.445, -5.355], [-3.087, 1.766, -5.394], [-1.537, 4.439, -5.366], [0.007, 7.127, -5.361], [-6.152, 3.563, -4.711], [3.083, 3.553, -4.71], [-3.07, 3.54, -4.727], [-1.53, 6.219, -4.727], [-1.549, 0.891, -4.724], [-0.004, 3.551, -4.714], [1.534, 6.218, -4.726], [-6.152, 3.552, -2.832], [3.076, 3.552, -2.832], [-3.076, 3.552, -2.832], [-1.538, 6.215, -2.832], [-1.538, 0.888, -2.832], [0.0, 3.552, -2.832], [1.538, 6.215, -2.832], [-4.614, 2.664, -2.209], [-3.076, 5.327, -2.209], [-1.538, 2.664, -2.209], [0.0, 5.327, -2.209], [0.0, 0.0, -2.209], [1.538, 2.664, -2.209], [3.076, 5.327, -2.209], [-4.614, 2.664, -0.315], [-3.076, 5.327, -0.315], [-1.538, 2.664, -0.315], [0.0, 5.327, -0.315], [0.0, 0.0, -0.315], [1.538, 2.664, -0.315], [3.076, 5.327, -0.315], [-6.152, 3.552, 0.315], [3.076, 3.552, 0.315], [-3.076, 3.552, 0.315], [-1.538, 6.215, 0.315], [-1.538, 0.888, 0.315], [0.0, 3.552, 0.315], [1.538, 6.215, 0.315], [-6.152, 3.552, 2.203], [3.076, 3.552, 2.203], [-3.076, 3.552, 2.203], [-1.538, 6.215, 2.203], [-1.538, 0.888, 2.203], [0.0, 3.552, 2.203], [1.538, 6.215, 2.203], [0.0, 1.776, 2.826], [1.538, 4.44, 2.826], [-4.614, 4.44, 2.826], [4.614, 4.44, 2.826], [-3.076, 1.776, 2.826], [-1.538, 4.44, 2.826], [0.0, 7.103, 2.826], [0.005, 1.77, 4.723], [1.538, 4.439, 4.704], [-4.609, 4.428, 4.729], [4.616, 4.447, 4.723], [-3.069, 1.784, 4.729], [-1.549, 4.44, 4.729], [-0.008, 7.101, 4.723], [-6.146, 3.539, 5.375], [3.081, 3.547, 5.317], [-3.076, 3.551, 5.404], [-1.551, 6.215, 5.376], [-1.531, 0.898, 5.376], [-0.005, 3.548, 5.318], [1.538, 6.22, 5.317], [1.536, 6.215, 7.188], [3.078, 3.548, 7.189], [-0.003, 3.547, 7.19], [-6.133, 3.537, 7.286], [-1.558, 6.203, 7.286], [-1.537, 0.907, 7.286], [-3.077, 3.549, 7.337], [3.066, 5.314, 7.783], [0.013, 5.322, 7.785], [1.533, 2.673, 7.785], [-0.0, -0.002, 7.895], [-1.507, 2.686, 7.945], [-4.608, 2.621, 7.943], [-3.113, 5.339, 7.944], [2.768, 5.3, 9.64], [1.673, 2.935, 9.641], [0.17, 5.074, 9.643], [0.002, 0.004, 9.76], [-1.237, 3.052, 9.841], [-3.565, 5.397, 9.841], [-4.43, 2.203, 9.84], [4.438, 4.717, 11.12], [-0.148, 6.815, 11.123], [0.323, 1.799, 11.128], [-3.079, 3.549, 11.195], [1.52, 4.439, 12.789], [-2.189, 5.694, 12.839], [-1.68, 1.692, 12.84], [-5.398, 3.252, 12.856], [3.803, 4.788, 14.104], [0.072, 6.223, 14.117], [0.692, 2.292, 14.107], [-3.086, 3.549, 14.174], [3.037, 2.668, 15.582], [-0.786, 4.002, 15.573], [6.108, 5.298, 15.581], [2.299, 6.615, 15.588], [0.725, 2.191, 16.933], [-3.099, 3.527, 17.019], [3.808, 4.865, 17.05], [-0.031, 6.179, 17.008], [-5.38, 3.052, 18.334], [-1.624, 1.778, 18.473], [-2.414, 5.735, 18.47], [1.505, 4.415, 18.418]]}, "structure_relaxed_in_r2scan": {"lattice_angstrom": [[6.152, 5.327, 0.0], [-7.689, 2.664, 0.0], [2.685, -0.144, 34.997]], "species": ["Rh", "Rh", "Rh", "Rh", "Te", "Te", "Te", "Te", "Rh", "Rh", "Rh", "Rh", "Si", "Si", "Si", "Si", "Si", "Si", "Si", "C", "C", "C", "C", "C", "Si", "Si", "Si", "Si", "Si", "Si", "Si", "C", "C", "C", "C", "C", "C", "C", "Si", "Si", "Si", "Si", "Si", "Si", "Si", "C", "C", "C", "C", "C", "C", "C", "Si", "Si", "Si", "Si", "Si", "Si", "Si", "C", "C", "C", "C", "C", "C", "C", "Si", "Si", "Si", "Si", "Si", "Si", "Si", "C", "C", "C", "C", "C", "C", "C", "Si", "Si", "Si", "Si", "Si", "Si", "Si", "C", "C", "C", "C", "C", "C", "C", "Si", "Si", "Si", "Si", "Si", "Si", "Si", "C", "C", "C", "C", "C", "C", "C", "Si", "Si", "Si", "Si", "Si", "Si", "Si", "C", "C", "C", "C", "C", "C", "C", "Si", "Si", "Si", "Si", "Si", "Si", "Si", "Rh", "Rh", "Rh", "Rh", "Te", "Te", "Te", "Te", "Rh", "Rh", "Rh", "Rh", "Te", "Te", "Te", "Te", "Rh", "Rh", "Rh", "Rh", "Te", "Te", "Te", "Te"], "cartesian_positions_angstrom": [[-1.763, 2.219, -15.382], [-2.703, 6.302, -15.197], [-5.906, 3.662, -15.049], [1.086, 4.979, -15.016], [3.449, 5.573, -13.956], [-0.452, 6.764, -13.73], [0.254, 2.799, -13.635], [-3.69, 4.39, -13.512], [-2.178, 2.483, -12.694], [-2.851, 6.646, -12.43], [-6.096, 3.574, -12.033], [1.655, 6.058, -11.957], [-4.061, 2.767, -11.123], [3.375, 5.036, -10.715], [-1.618, 7.837, -10.676], [-1.452, 2.651, -10.43], [-2.918, 5.416, -10.351], [1.619, 2.29, -10.08], [0.402, 5.397, -10.071], [-3.001, 3.585, -9.811], [-1.464, 0.844, -9.808], [0.124, 3.482, -9.769], [-1.318, 6.222, -9.718], [3.126, 3.452, -9.701], [-1.533, 0.869, -7.91], [-3.094, 3.553, -7.899], [1.449, 6.146, -7.917], [-0.001, 3.526, -7.858], [-6.145, 3.659, -7.892], [-1.504, 6.244, -7.849], [3.093, 3.554, -7.83], [-3.107, 1.748, -7.344], [0.006, 7.166, -7.255], [-1.538, 4.442, -7.267], [4.626, 4.445, -7.248], [-0.032, 1.774, -7.223], [1.534, 4.403, -7.205], [-4.588, 4.452, -7.208], [-0.01, 1.776, -5.343], [1.537, 4.432, -5.333], [-4.606, 4.44, -5.334], [4.619, 4.444, -5.35], [-3.088, 1.765, -5.389], [-1.538, 4.439, -5.36], [0.006, 7.129, -5.356], [-6.153, 3.563, -4.71], [3.083, 3.554, -4.71], [-3.072, 3.54, -4.728], [-1.532, 6.219, -4.728], [-1.548, 0.888, -4.726], [-0.006, 3.552, -4.713], [1.534, 6.218, -4.728], [-6.152, 3.552, -2.832], [3.076, 3.552, -2.832], [-3.076, 3.552, -2.832], [-1.538, 6.215, -2.832], [-1.538, 0.888, -2.832], [0.0, 3.552, -2.832], [1.538, 6.215, -2.832], [-4.614, 2.664, -2.209], [-3.076, 5.327, -2.209], [-1.538, 2.664, -2.209], [0.0, 5.327, -2.209], [0.0, 0.0, -2.209], [1.538, 2.664, -2.209], [3.076, 5.327, -2.209], [-4.614, 2.664, -0.315], [-3.076, 5.327, -0.315], [-1.538, 2.664, -0.315], [0.0, 5.327, -0.315], [0.0, 0.0, -0.315], [1.538, 2.664, -0.315], [3.076, 5.327, -0.315], [-6.152, 3.552, 0.315], [3.076, 3.552, 0.315], [-3.076, 3.552, 0.315], [-1.538, 6.215, 0.315], [-1.538, 0.888, 0.315], [0.0, 3.552, 0.315], [1.538, 6.215, 0.315], [-6.152, 3.552, 2.203], [3.076, 3.552, 2.203], [-3.076, 3.552, 2.203], [-1.538, 6.215, 2.203], [-1.538, 0.888, 2.203], [0.0, 3.552, 2.203], [1.538, 6.215, 2.203], [0.0, 1.776, 2.826], [1.538, 4.44, 2.826], [-4.614, 4.44, 2.826], [4.614, 4.44, 2.826], [-3.076, 1.776, 2.826], [-1.538, 4.44, 2.826], [0.0, 7.103, 2.826], [0.004, 1.769, 4.72], [1.536, 4.439, 4.702], [-4.612, 4.428, 4.724], [4.615, 4.446, 4.72], [-3.069, 1.783, 4.723], [-1.551, 4.442, 4.724], [-0.009, 7.102, 4.72], [-6.147, 3.54, 5.377], [3.078, 3.546, 5.316], [-3.078, 3.551, 5.397], [-1.552, 6.215, 5.375], [-1.533, 0.898, 5.375], [-0.008, 3.549, 5.316], [1.537, 6.221, 5.315], [1.535, 6.216, 7.175], [3.075, 3.548, 7.177], [-0.006, 3.548, 7.177], [-6.138, 3.538, 7.283], [-1.559, 6.204, 7.279], [-1.539, 0.905, 7.279], [-3.08, 3.549, 7.318], [3.06, 5.313, 7.782], [0.014, 5.32, 7.784], [1.53, 2.68, 7.788], [-0.003, -0.004, 7.895], [-1.512, 2.688, 7.936], [-4.61, 2.62, 7.937], [-3.12, 5.338, 7.936], [2.799, 5.314, 9.634], [1.65, 2.922, 9.644], [0.153, 5.094, 9.636], [0.001, -0.01, 9.753], [-1.253, 3.051, 9.821], [-3.566, 5.39, 9.823], [-4.426, 2.199, 9.822], [4.435, 4.683, 11.12], [-0.118, 6.828, 11.127], [0.272, 1.796, 11.121], [-3.09, 3.547, 11.206], [1.518, 4.443, 12.798], [-2.193, 5.695, 12.869], [-1.695, 1.677, 12.865], [-5.436, 3.247, 12.905], [3.79, 4.77, 14.117], [0.067, 6.238, 14.128], [0.629, 2.296, 14.094], [-3.121, 3.549, 14.179], [3.054, 2.67, 15.618], [-0.8, 4.013, 15.544], [6.116, 5.312, 15.568], [2.328, 6.615, 15.584], [0.732, 2.257, 16.924], [-3.044, 3.539, 17.023], [3.836, 4.882, 17.069], [0.004, 6.147, 16.995], [-5.33, 3.035, 18.328], [-1.56, 1.798, 18.509], [-2.363, 5.745, 18.494], [1.534, 4.405, 18.419]]}}], "notes_on_the_results": {"notes": ["the search could add or remove atoms at the chemical potentials given, as if from a reservoir, and the interface energy includes what that gained; had the two crystals been their only source, with pure elements left over, the same cells would give 1.63 J/m², or less if those elements reacted in turn"]}, "run_times": ["structure search with the learned potential PET-MAD (153 atoms): 1,048 s on 16 vCPUs (AMD EPYC).", "r²SCAN relaxation in our DFT code (153 atoms): 112 s on 16 vCPUs (Intel Xeon).", "r²SCAN single point in our DFT code (153 atoms): 787 s on 16 vCPUs (Intel Xeon)."]}